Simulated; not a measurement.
{"film": "amorphous In–Ga oxide (In:Ga = 2:1)", "defect": "one added H", "method": "Plane-wave PAW DFT in VASP 6.6.1, with the potentials In_d, Ga_d_GW, Zn, O and H, at 450 eV, in a periodic amorphous cell of about 72 metal atoms, made self-consistent at the one k-point (¼, ¼, ¼). Each run begins with a rough one in PBEsol, which in a charged cell gives a BRMIX warning, as it starts from neutral atoms. Every run is a single point at a structure that r²SCAN relaxed in our DFT code, in a cell that a learned potential had quenched. A defect's structure is a minimum from a search about one site. It needn't be the lowest there, nor its charge the stable one. The cell has one defect for about 100 O, and a uniform background cancels any charge. Its O are matched to the perfect film's by the least movement, which also names any vacant site, and a distance from the defect is from the nearest of that site and its H. The O K edge is the absorption of X-rays by one O's 1s electron, in the dipole approximation, as the mean of three polarisations. The cell is made self-consistent, without spin, with a whole 1s electron or half of one taken from that O and from the cell, in the meta-GGA r²SCAN or LAK. With that density held, the empty levels are found at four special k-points. A line's energy is its level, plus the cost in total energy of the whole hole in the same functional, plus one constant for each method, which puts crystalline ZnO's highest peak at 537.6 eV, the median of seven published spectra, which span 1.1 eV. Lines are Gaussians, 1 eV wide at half height, and there are no vibrations or excitations of a second electron. Everything is for 528 to 548 eV. The edge is where the cross-section first reaches 0.25 Mb, the mean energy is weighted by it, and a peak is a maximum that stands out by 3% of the highest. An initial-state shift is the depth of r²SCAN's 1s level with no hole, less the mean in the perfect cell. For that, the levels of the half of the atoms that lie furthest from the defect are aligned with the perfect cell's. The O is the hydroxyl's, or at a vacancy the one within 4 Å whose level the vacancy changes most, up or down. It's compared with the O at the same site of the perfect film. A film's spectrum would be the mean over all its O. The initial-state shifts aren't corrected for the charged defect's periodic images or background. In, Ga and Zn count as bonded to O within 2.65, 2.35 and 2.5 Å, and to H within 2.45, 2.2 and 2.25, and H to O within 1.3.", "film's_making": "The film is modelled by 8 cubic, periodic and stoichiometric cells of 180 atoms, with no surface and no hydrogen of their own. A learned potential cooled each from a melt, at 10 K/ps from 1,900 to 700 K, at no pressure. r²SCAN relaxed the cells to zero pressure, though a cube keeps a shear stress of about 1 GPa, and aged them: it put a vacancy (neutral, and +2) or a proton at each O, or a hydride beside each metal atom, relaxed, undid that and relaxed again, and kept any form that was over 0.04 eV lower with no O–O or metal–metal bond. A wider search can still find lower ones. A sputtered or ALD film isn't made so, and its structure may differ.", "known_errors": "At three sites in r²SCAN with a whole hole, a 3×3×3 mesh in place of the four k-points changed the cross-section by 1% on average, and moved the edge and peaks by at most 0.1 eV, though a faint peak can come or go. No larger cell was tried, and no second code has repeated a spectrum.", "lab_check": "Six measured peaks of crystalline β-Ga₂O₃, In₂O₃ and Mg(OH)₂ were compared with our nearest ones. On the scale that we had fixed beforehand, from the highest peaks of ZnO and MgO, r²SCAN's with a whole hole were 1.0 eV off on average, or 30% of the peaks' spacing, which misses our bar of 15%. That matched different peaks of MgO, so after seeing the spectra we set the scale here on ZnO alone. On it the miss is 0.5 eV (15%) with a whole hole in either functional, which is no fresh test. Half a hole does as well on the oxides, but gives no separate first peak in the hydroxide. The heights weren't checked, and we found no measured spectrum of a film like these or of a defect.", "series": "O K edges: added H atoms in amorphous In–Ga oxide (In:Ga = 2:1)", "cell": {"name": "cell 6, site 137", "atoms_with_no_defect": "In48 Ga24 O108", "side_Å": 13.28, "film's_density_g/cm³": 6.44}, "charge": "+1", "hydrogen_is": "a hydroxyl", "atoms_within_4_Å_of_the_defect_or_described_below,_by_their_numbers_in_this_cell,_xyz_in_Å": "H 180: 0.00 0.00 0.00; O 129: -0.86 -0.33 -0.37; O 137: 1.60 0.84 0.31; In 47: -0.39 -0.20 -2.51; In 6: -2.09 1.48 -0.13; Ga 55: 2.17 -0.54 1.41; O 98: -1.88 0.75 1.94; O 124: -1.11 1.87 -1.96; O 155: 0.89 -0.72 2.72; In 15: -2.29 -1.27 1.42; O 150: 2.11 -2.10 0.46; O 108: 0.46 -2.17 -2.18; O 157: 1.42 0.75 -2.78; O 122: -0.64 3.13 0.43; In 14: 1.41 2.87 0.92; O 131: -1.80 -2.91 0.28; In 28: 2.80 1.36 -1.46; Ga 68: -1.04 -3.01 -1.37; In 45: -0.23 0.94 3.50; O 140: -2.25 -1.99 -2.45; O 123: 1.64 3.35 -1.14; In 1: 2.75 -2.34 -1.49; O 154: -3.91 -0.37 0.20", "O": "atom 129", "is": "a hydroxyl's O", "neighbours_(and_how_many_O_each_metal_has)": "In at 2.20 Å (6 O), In at 2.20 Å (7 O), In at 2.48 Å (6 O); H at 0.989 Å", "from_the_defect_Å": 0.99, "in_the_perfect_film": "In at 2.09 Å (5 O), In at 2.11 Å (6 O), In at 2.28 Å (6 O), In at 2.46 Å (6 O)", "moved_from_there_Å": 0.85, "initial-state_shift_in_r²SCAN_eV": 0.71, "of_which_the_change_from_the_perfect_film_eV": 1.11, "absorption_in_the_perfect_film": {"cross-section_in_Mb_at_every_0.5_eV_from_528_eV": {"r²SCAN, whole hole": "0.00 0.00 0.00 0.00 0.02 0.05 0.13 0.26 0.49 0.84 1.17 1.08 0.70 0.53 0.56 0.57 0.58 0.62 0.62 0.61 0.64 0.66 0.62 0.59 0.64 0.68 0.60 0.49 0.41 0.35 0.31 0.29 0.32 0.37 0.40 0.41 0.45 0.46 0.40 0.33 0.31", "r²SCAN, half a hole": "0.00 0.00 0.00 0.02 0.05 0.09 0.17 0.29 0.49 0.83 1.20 1.17 0.82 0.67 0.65 0.66 0.70 0.73 0.71 0.72 0.76 0.76 0.70 0.73 0.85 0.88 0.78 0.62 0.50 0.42 0.37 0.35 0.39 0.44 0.46 0.50 0.54 0.51 0.41 0.36 0.37", "LAK, whole hole": "0.00 0.00 0.00 0.00 0.02 0.06 0.13 0.28 0.51 0.84 1.14 1.04 0.70 0.54 0.55 0.53 0.53 0.57 0.59 0.57 0.58 0.61 0.60 0.56 0.61 0.67 0.60 0.49 0.41 0.36 0.32 0.29 0.32 0.37 0.39 0.41 0.44 0.44 0.38 0.31 0.30"}, "peaks_in_eV_(and_Mb)": {"r²SCAN, whole hole": "533.1 (1.20), 538.4 (0.66), 540.4 (0.68), 546.3 (0.46)", "r²SCAN, half a hole": "533.2 (1.26), 538.2 (0.77), 540.3 (0.89), 546.0 (0.54)", "LAK, whole hole": "533.1 (1.16), 538.6 (0.61), 540.5 (0.67), 546.2 (0.45)"}, "edge_eV": {"r²SCAN, whole hole": 531.47, "r²SCAN, half a hole": 531.37, "LAK, whole hole": 531.43}, "mean_energy_eV": {"r²SCAN, whole hole": 538.47, "r²SCAN, half a hole": 538.57, "LAK, whole hole": 538.45}}, "absorption_with_the_defect": {"cross-section_in_Mb_at_every_0.5_eV_from_528_eV": {"r²SCAN, whole hole": "0.00 0.00 0.00 0.00 0.00 0.00 0.00 0.01 0.03 0.07 0.15 0.30 0.53 0.82 0.94 0.85 0.88 0.97 0.97 0.96 1.11 1.20 1.08 0.92 0.79 0.66 0.57 0.53 0.51 0.45 0.41 0.41 0.37 0.31 0.28 0.28 0.33 0.36 0.36 0.36 0.39", "r²SCAN, half a hole": "0.00 0.00 0.00 0.00 0.00 0.00 0.01 0.02 0.06 0.10 0.17 0.29 0.49 0.81 0.89 0.66 0.56 0.63 0.67 0.75 0.91 1.10 1.34 1.43 1.24 1.00 0.85 0.82 0.74 0.65 0.65 0.58 0.45 0.37 0.34 0.38 0.41 0.41 0.40 0.43 0.47", "LAK, whole hole": "0.00 0.00 0.00 0.00 0.00 0.00 0.00 0.01 0.02 0.06 0.13 0.26 0.47 0.76 0.99 0.97 0.96 1.00 1.00 0.91 1.01 1.15 1.04 0.86 0.77 0.66 0.56 0.51 0.51 0.46 0.41 0.40 0.38 0.33 0.28 0.27 0.30 0.34 0.35 0.35 0.39"}, "peaks_in_eV_(and_Mb)": {"r²SCAN, whole hole": "534.9 (0.95), 536.7 (0.99), 538.4 (1.20)", "r²SCAN, half a hole": "534.8 (0.91), 539.4 (1.43)", "LAK, whole hole": "535.1 (1.00), 536.7 (1.01), 538.5 (1.15)"}, "edge_eV": {"r²SCAN, whole hole": 533.36, "r²SCAN, half a hole": 533.36, "LAK, whole hole": 533.48}, "mean_energy_eV": {"r²SCAN, whole hole": 539.24, "r²SCAN, half a hole": 539.85, "LAK, whole hole": 539.23}}, "change_from_the_perfect_film_eV": {"edge": {"r²SCAN, whole hole": 1.89, "r²SCAN, half a hole": 1.99, "LAK, whole hole": 2.05}, "mean energy": {"r²SCAN, whole hole": 0.77, "r²SCAN, half a hole": 1.28, "LAK, whole hole": 0.78}}, "run_times": ["r²SCAN ground state, with core levels and field gradients, in VASP, 2 runs (180 to 181 atoms): 508 to 545 s each on 16 vCPUs (AMD EPYC, Intel Xeon).", "r²SCAN single point with a core hole, and its absorption at that density, in VASP, 2 runs (180 to 181 atoms): 1,888 to 2,411 s each on 16 vCPUs (AMD EPYC).", "r²SCAN single point with half a core hole, and its absorption at that density, in VASP, 2 runs (180 to 181 atoms): 2,085 to 3,373 s each on 16 vCPUs (AMD EPYC).", "LAK single point with a core hole, and its absorption at that density, in VASP, 2 runs (180 to 181 atoms): 2,091 to 2,208 s each on 16 vCPUs (Intel Xeon).", "LAK ground state, with core levels and field gradients, in VASP, 2 runs (180 to 181 atoms): 563 to 870 s each on 16 vCPUs (AMD EPYC)."]}